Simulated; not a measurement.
{"formula": "ScNiGa", "space_group": "C2/m", "property": "Bader charges", "method": {"name": "r²SCAN, with Bader's analysis of the density", "program": "our DFT code", "known_error": "In our tests on over 100 crystals, our DFT code's and VASP's mean charges of an element differed by 0.01 e in the median, and by about 0.3 e at most, in perchlorates, where our DFT code's match a calculation with all the electrons."}, "notes": ["A Bader charge is not an oxidation state: in a salt it's usually smaller, and in an alloy it also counts how the atoms share the space.", "Our own script averages the atoms' charges, and gives any maximum of the density on a bond between two like atoms of a non-metal or metalloid to those atoms.", "Electrons between the atoms, as in an electride, count as an atom's unless the density has a maximum there."], "caution": "The crystal's structure or ground state is in some doubt; see the notes after the results.", "values": {"mean_charges_e": {"Sc": 1.56, "Ni": -1.06, "Ga": -0.51}, "mean_basin_volumes_Å3": {"Sc": 11.2, "Ni": 17.6, "Ga": 18.2}}, "structure": {"cell": {"a": 9.3, "b": 4.072, "c": 6.379, "beta": 128.79}, "sites": [["Sc", "4i", 0.0566, 0, 0.3113], ["Ni", "4i", 0.343, 0, 0.3047], ["Ga", "4i", 0.3257, 0, 0.898]], "relaxed_in": "r²SCAN", "starting_structure": "a calculated one from the Materials Project"}, "ground_state": {"method": "r²SCAN", "program": "our DFT code", "energy_above_hull_meV_per_atom": 54, "magnetic_order": "none"}, "notes_on_the_results": {"notes": ["The remaining notes are on the crystal's structure and ground state.", "The crystal lies 54 meV per atom above another structure of this formula, one built by analogy with a form of LuNiGa, in space group Pnma."]}, "run_times": {"this_property": ["Our DFT code, r²SCAN single point with Bader charges (6 atoms, 1,008 k-points): 63 s on 4 vCPUs (Intel Xeon)."]}}